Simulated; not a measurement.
{"formula": "MgRu2Ge", "space_group": "Cmcm", "property": "relaxed structure and formation energy", "method": {"name": "r²SCAN", "program": "dft", "known_error": "On alloys and other crystals with few anions or none in our tests, it missed measured formation enthalpies by 0.05 eV per atom and volumes by 1.5% on average. Its competing phases and elements may have used any of our builds. Put on one zero, their energies agreed within 0.13 meV per atom in nine of ten, but about one magnetic run in fifty ended in another state."}, "notes": ["A learned potential took the relaxation's first steps, and DFT finished it. No distortion of lower symmetry was looked for, except any that an order of spins or orbitals brings, so the crystal may be unstable against one.", "The hull is built from a list of measured and predicted phases of these elements, in the same method. Most of those were relaxed by a learned potential and then loosely by DFT, which in a few left the potential's cell as it was.", "In our tests the cohesive energies of 22 transition metals missed by 0.4 eV per atom on average, and a compound carries its elements' errors in proportion.", "The states at the Fermi level are averaged over about 0.1 eV.", "The formation energy is relative to hcp Mg, hcp Ru and diamond Ge."], "structure": {"cell": {"a": 3.011, "b": 10.665, "c": 7.353}, "sites": [["Mg", "4c", 0, 0.0258, 0.25], ["Ru", "8f", 0, 0.3644, 0.0225], ["Ge", "4c", 0, 0.7648, 0.25]], "relaxed_in": "r²SCAN", "before_relaxation": {"source": "a calculated one from the Alexandria database", "space_group": "Cmcm", "cell": {"a": 3.019, "b": 10.646, "c": 7.513}, "sites": [["Mg", "4c", 0, 0.0269, 0.25], ["Ru", "8f", 0, 0.3654, 0.0227], ["Ge", "4c", 0, 0.7636, 0.25]]}}, "values": {"formation_energy_eV_per_atom": -0.167, "energy_above_hull_meV_per_atom": 111, "cohesive_energy_eV_per_atom": 4.71, "band_gap_eV": 0.0, "states_at_fermi_level_per_eV_per_atom": 0.49, "unenhanced_sommerfeld_coefficient_mJ_per_K2_per_mol_of_atoms": 1.16, "density_g_per_cm3": 8.41, "volume_Å3_per_atom": 14.76, "magnetic_order": "none", "dimensions_of_bonding": 3, "is_polar": false, "nearest_neighbours_Å": {"Ru–Ge": 2.43, "Mg–Ru": 2.77}, "neighbours": {"Mg": "8 Ru (4 at 2.77 and 4 at 2.83 Å), 3 Ge (1 at 2.78 and 2 at 2.96 Å) and 2 Mg at 3.01 Å", "Ru": "3 Ge (1 at 2.43 and 2 at 2.49 Å), 4 Mg (2 at 2.77 and 2 at 2.83 Å) and 5 Ru (2 at 2.89, 1 at 2.91 and 2 at 3.01 Å)", "Ge": "6 Ru (2 at 2.43 and 4 at 2.49 Å) and 3 Mg (1 at 2.78 and 2 at 2.96 Å)"}, "shortest_distances_of_other_pairs_Å": {"Ge–Ge": 3.01}, "lowest_mixture_of_other_formulas": [{"formula": "MgRuGe", "space_group": "P4/nmm", "share_of_atoms": 0.75, "formation_energy_eV_per_atom": -0.371, "structure_is_from": "OQMD"}, {"formula": "Ru", "share_of_atoms": 0.25}], "energy_above_that_mixture_meV_per_atom": 111}, "notes_on_the_results": {"notes": ["Another structure of this formula, one built by analogy with a form of Ru₂BeGe, in space group Fm-3m, lies 4 meV per atom above the crystal, which counts as a tie, and its volume is about 6% smaller.", "No lower state came from starting with parallel or opposed spins."]}, "run_times": {"relaxation_and_ground_state": ["The learned potential PET-MAD, first guess at the structure, which DFT may not use (8 atoms): 15 s on 4 vCPUs (AMD EPYC).", "r²SCAN single point, 9 runs (8 atoms): from 7 s (288 k-points, light settings) to 26 s (288 k-points, spin-polarised, light settings) on 4 vCPUs, summing to 2.6 min.", "r²SCAN single point, 2 runs (16 atoms, 144 k-points, spin-polarised, light settings): 11 to 14 s each on 16 vCPUs.", "r²SCAN relaxation, 2 runs (8 atoms): 11 s (320 k-points, 7 steps) and 14 s (864 k-points, 5 steps) on 16 vCPUs.", "r²SCAN single point with band energies (8 atoms, 432 k-points, bands at 355 k-points): 8 s on 16 vCPUs (AMD EPYC).", "Together these used 27 vCPU-minutes."]}}